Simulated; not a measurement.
{"formula": "KAgInF6", "space_group": "C2", "property": "effective masses", "method": {"name": "r²SCAN without spin–orbit coupling or phonons, as the bare bands' conductivity masses, averaged over each edge's carriers at 300 K", "program": "The DFT code and BoltzTraP2 26.3.1"}, "notes": ["A carrier's mass is the harmonic mean over directions.", "The distance to the next band is the least at one k-point, among the states within 0.1 eV of the edge.", "A density-of-states mass is that of one band with both spins which would hold as many carriers.", "Spin–orbit coupling on its heavy atoms can change the masses markedly.", "The moments are held in their order, which a real crystal may have lost at 300 K. Another order, even of nearly the same energy, can halve or double a heavy mass.", "Values are capped at 50 mₑ. A heavier mass is only rough, and the interpolation's noise can make it far too light.", "Coordinates of k are in the reciprocal axes of the conventional cell.", "The remaining notes are on the crystal's structure and ground state.", "r²SCAN can choose the wrong magnetic order, or give one to a crystal that really has none."], "caution": "Some of these results are doubtful; see the notes after them.", "structure": {"cell": {"a": 5.968, "b": 9.702, "c": 5.511, "beta": 92.08}, "sites": [["K", "2a", 0, 0, 0], ["Ag", "2b", 0, 0.6733, 0.5], ["In", "2b", 0, 0.3339, 0.5], ["F", "4c", 0.1353, 0.5033, 0.6985], ["F", "4c", 0.1549, 0.1986, 0.7322], ["F", "4c", 0.1949, 0.8268, 0.6867]], "relaxed_in": "r²SCAN", "starting_structure": "a calculated one from the Alexandria database"}, "values": {"electron_mass_mₑ": 24, "electron_masses_by_direction_mₑ": {"along b": 18, "at 8° from [101]": 19, "at 13° from [10−1]": "over 50"}, "electron_density_of_states_mass_mₑ": 8.7, "effective_density_of_conduction_states_at_300_K_per_cm3": 6.4e+20, "conduction_bottom_at": "zone-boundary point k = (0, 1, 0.5)", "distance_to_the_next_conduction_band_of_its_spin_eV": 3.12, "distance_to_the_conduction_bottom_of_the_other_spin_eV": 3.1, "hole_mass_mₑ": 13, "hole_masses_by_direction_mₑ": {"at 14° from a": 5.0, "at 14° from the normal to the ab plane": 42, "along b": "over 50"}, "hole_density_of_states_mass_mₑ": 8.1, "effective_density_of_valence_states_at_300_K_per_cm3": 5.8e+20, "valence_top_at": "zone-boundary point k = (0, 0, 0.5)", "distance_to_the_next_valence_band_of_its_spin_eV": 1.04, "distance_to_the_valence_top_of_the_other_spin_eV": 0.31}, "ground_state": {"method": "r²SCAN", "program": "dft", "energy_above_hull_meV_per_atom": 52, "magnetic_order": "ferromagnetic", "kind_of_order_is_decided_in_this_method": false}, "notes_on_the_results": {"notes": ["Electrons, whose edge lies at the zone-boundary point k = (0, 1, 0.5): 17.6 mₑ along b, 19.2 at 8° from [101] and 57 at 13° from [10−1], with a harmonic mean of 23.7. Their density-of-states mass, that of one band with both spins which would hold as many carriers as all their valleys do, is 8.68 mₑ. At the edge's own wavevector, the next band of its spin lies 5.09 eV higher. Among the states within 0.1 eV of the edge, that vertical distance falls to about 3.12 eV. The other spin's edge lies about 3.10 eV higher.", "Holes, whose edge lies at the zone-boundary point k = (0, 0, 0.5): 5.00 mₑ at 14° from a, 41.5 at 14° from the normal to the ab plane and 67 along b, with a harmonic mean of 12.6. Their density-of-states mass, that of one band with both spins which would hold as many carriers as all their valleys do, is 8.09 mₑ. At the edge's own wavevector, the next band of its spin lies 1.29 eV lower. Among the states within 0.1 eV of the edge, that vertical distance falls to about 1.04 eV. The other spin's edge lies about 0.31 eV lower.", "The gap of these bands, 1.02 eV, is well under HSE06's, 2.84, so their edges may be other states than the real ones, or have other shapes.", "The remaining notes are on the crystal's structure and ground state.", "The magnetic order is undecided, since the lowest states are too close to rank with confidence.", "Without a U, the gap in r²SCAN of a compound with moments on an open d shell can be several times too narrow."], "on_the_method": {"known_error": "We have no test on magnets or on bands as narrow as its electrons' and holes', whose masses depend strongly on the functional, and whose real carriers often hop as small polarons."}}, "run_times": {"this_property": ["r²SCAN single point with band energies, 4 runs (9 atoms, 240 k-points, spin-polarised): from 14 s (bands at 107 k-points) to 59 s (bands at 320 k-points) on 16 vCPUs, summing to 2.4 min.", "BoltzTraP2, band interpolation and Boltzmann transport (9 atoms, 4 bands, 305 irreducible k-points): 4 s on 4 vCPUs (AMD EPYC).", "Together these used 38 vCPU-minutes."]}}